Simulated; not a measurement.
{"formula": "CoBr2·4H2O", "space_group": "P2_1/c", "property": "relaxed structure and formation energy", "method": {"name": "r²SCAN+U+rVV10 (U = 2.3 eV on Co)", "program": "dft", "known_error": "On molecular and organic crystals with hydrogen in our tests, none with a Hubbard U, it put 14 formation energies 0.1 eV per atom below their measured enthalpies, and made volumes 5% too small, on average. Its competing phases and elements may have used any of our builds. Put on one zero, their energies agreed within 0.13 meV per atom in nine of ten, but about one magnetic run in fifty ended in another state."}, "notes": ["A learned potential took the relaxation's first steps, and DFT finished it. No distortion of lower symmetry was looked for, except any that an order of spins or orbitals brings, so the crystal may be unstable against one.", "The hull is built from a list of measured and predicted phases of these elements, in the same method. Most of those were relaxed by a learned potential and then loosely by DFT, which in a few left the potential's cell as it was.", "The energies of the metals with a U, and of O₂, F₂ and Cl₂, each have a shift that is fitted to measured formation enthalpies.", "The formation energy leaves out zero-point energy, which matters with so much hydrogen.", "A label such as O1 counts that element's sites, in the structure's order.", "Our list of phases has no other structure of this formula, so none was compared.", "In our tests on oxides, the gap in r²SCAN with a U missed measured ones by 0.5 eV on average, and was about as often too wide as too narrow.", "r²SCAN+U+rVV10 can choose the wrong magnetic order, or give one to a crystal that really has none."], "caution": "Some of these results are doubtful; see the notes after them.", "values": {"formation_energy_eV_per_atom": -1.019, "energy_above_hull_meV_per_atom": 4, "band_gap_eV": 3.56, "gap_is_direct": true, "least_direct_gap_eV": 3.56, "density_g_per_cm3": 2.86, "volume_Å3_per_atom": 11.26, "magnetic_order": "ferromagnetic", "kind_of_order_is_decided_in_this_method": false, "net_moment_μB_per_formula_unit": 3.0, "dimensions_of_bonding": 0, "is_polar": false, "nearest_neighbours_Å": {"O–H": 0.97, "Co–O": 2.06, "H–Br": 2.29}, "neighbours": {"Co": "4 O (2 at 2.06 and 2 at 2.07 Å) and 2 Br at 2.64 Å [CoO₄Br₂ octahedron]", "O1 and O2": "2 H at 0.97 to 0.98 Å (104 to 107° apart) and 1 Co at 2.06 to 2.07 Å", "H1, H2, H3 and H4": "1 O at 0.97 to 0.98 Å, facing 1 Br at 2.29 to 2.39 Å (O–H···Br 153 to 172°)", "Br": "1 H at 2.29 Å (bonded to another atom) and 1 Co at 2.64 Å"}, "lowest_mixture_of_other_formulas": [{"formula": "CoBr2·6H2O", "space_group": "C2/m", "share_of_atoms": 0.7, "formation_energy_eV_per_atom": -1.048, "structure_is_from": "the Materials Project"}, {"formula": "CoBr2·2H2O", "space_group": "C2/m", "share_of_atoms": 0.3, "formation_energy_eV_per_atom": -0.964, "structure_is_from": "the Materials Project"}], "energy_above_that_mixture_meV_per_atom": 4}, "structure": {"cell": {"a": 6.139, "b": 6.911, "c": 8.49, "beta": 110.31}, "sites": [["Co", "2a", 0, 0, 0], ["O", "4e", 0.0093, 0.006, 0.2461], ["O", "4e", 0.2352, 0.2247, 0.0559], ["H", "4e", 0.1095, 0.5611, 0.2151], ["H", "4e", 0.1111, 0.5714, 0.8385], ["H", "4e", 0.3198, 0.2438, 0.979], ["H", "4e", 0.3578, 0.2184, 0.1662], ["Br", "4e", 0.3334, 0.7383, 0.0873]], "relaxed_in": "r²SCAN+U+rVV10 (U = 2.3 eV on Co)", "before_relaxation": {"source": "a calculated one from the Materials Project", "space_group": "P2_1/c", "cell": {"a": 6.122, "b": 7.596, "c": 8.652, "beta": 110.28}, "sites": [["Co", "2a", 0, 0, 0], ["O", "4e", 0.0084, 0.002, 0.2414], ["O", "4e", 0.2715, 0.1838, 0.0654], ["H", "4e", 0.096, 0.5686, 0.2149], ["H", "4e", 0.1093, 0.571, 0.8328], ["H", "4e", 0.3688, 0.2017, 0.9966], ["H", "4e", 0.3835, 0.1823, 0.1795], ["Br", "4e", 0.3013, 0.7301, 0.0758]]}}, "notes_on_the_results": {"notes": ["Another state ties with parallel spins, which are shown by convention.", "The lowest orders that were compared lie within 1 meV per magnetic atom of each other, so in this method the crystal would order only below about 10 K, if at all, unless other pairs of spins couple more strongly.", "The strongest bonds, judged by their lengths, form separate CoO₄H₈Br₂ groups, and the shortest contact between those is H–Br at 2.29 Å. Between atoms other than H it is O–O at 3.13 Å.", "The formation energy is relative to Co's fitted energy, O₂'s fitted energy, H₂ molecules and solid Br₂.", "The magnetic order is undecided, since the lowest states are too close to rank with confidence.", "The gap depends on the order: in r²SCAN+U+rVV10 and on the same k-points, another state, with opposed spins and no net moment, has a gap that is 0.08 eV wider.", "Occupations of the d shells' natural orbitals, out of 1 for each spin, with U = 2.3 eV on Co: Co, majority 1.00 × 4, 0.99 and minority 1.00, 0.99, 0.12, 0.10, 0.03.", "The electrons with a U may settle in several states, and this is the lowest that a search found in this cell.", "The band gap is direct, at the zone-boundary point k = (0.5, 0, 0). Both edges of the gap belong to the minority spin. The valence bands are as high at a point near k = (0.18, 0, −0.27), to within 0.01 eV. Here k is in the reciprocal axes of the conventional cell."]}, "run_times": {"relaxation_and_ground_state": ["The learned potential PET-OMat, first guess at the structure, which DFT may not use (30 atoms): 12 s on 4 vCPUs (AMD EPYC).", "r²SCAN+U+rVV10 single point, 21 runs (spin-polarised): from 5 s (30 atoms, 20 k-points, light settings) to 24 s (60 atoms, 36 k-points, light settings) on 16 vCPUs (AMD EPYC), summing to 5.4 min.", "r²SCAN+U+rVV10 single point (30 atoms, 24 k-points, light settings): 7 s on 4 vCPUs (AMD EPYC).", "r²SCAN+U+rVV10 search for the lowest filling of the orbitals, 3 runs (30 atoms, spin-polarised, light settings): from 47 s to 8.2 min (both of those: 12 k-points) on 4 vCPUs (AMD EPYC), summing to 15 min.", "r²SCAN+U+rVV10 relaxation, 9 runs (spin-polarised): from 17 s (30 atoms, 24 k-points, 2 steps) to 90 s (60 atoms, 72 k-points, 2 steps) on 16 vCPUs (AMD EPYC), summing to 5.6 min.", "r²SCAN+U+rVV10 single point with band energies, 3 runs (30 atoms, 144 k-points, spin-polarised): from 23 s (bands at 10 k-points) to 30 s (bands at 43 k-points) on 16 vCPUs (AMD EPYC), summing to 80 s.", "Together these used 4.3 vCPU-hours."]}}